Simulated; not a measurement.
{"formula": "NiIr", "space_group": "C2/m", "property": "magnetic ground state among collinear orders", "method": {"name": "r²SCAN", "program": "dft", "known_error": "On metals of V to Ni other than oxides and halides in our tests, it told rightly whether a magnet has a net moment or is an antiferromagnet in 82 of 96, made strong magnets' net moments 14% too large on average, and gave moments to 13 of 22 that have no magnetic order. Its competing phases and elements may have used one too. Put on one zero, their energies agreed within 0.13 meV per atom in nine of ten, but about one magnetic run in fifty ended in another state."}, "notes": ["The values leave out spin–orbit coupling."], "structure": {"cell": {"a": 8.653, "b": 2.677, "c": 4.375, "beta": 100.74}, "sites": [["Ni", "4i", 0.1258, 0, 0.3843], ["Ir", "4i", 0.3752, 0, 0.1208]], "relaxed_in": "r²SCAN", "starting_structure": "a calculated one from the Alexandria database"}, "values": {"magnetic_order": "none", "kind_of_order_is_decided_in_this_method": true, "net_moment_μB_per_formula_unit": 0.0}, "ground_state": {"method": "r²SCAN", "program": "dft", "energy_above_hull_meV_per_atom": 27}, "notes_on_the_results": {"notes": ["The crystal lies 27 meV per atom above another structure of this formula, one from Alexandria in space group I4_1/amd.", "No lower state came from starting with parallel or opposed spins."]}}